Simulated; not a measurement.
{"formula": "SrRu4B4", "space_group": "P4_2/n", "property": "plasma frequency and Fermi velocity", "method": {"name": "r²SCAN", "program": "The DFT code and BoltzTraP2 26.3.1", "known_error": "In our tests on 28 metals, its plasma frequencies missed the measured ones by 13% in the median and were mostly too high, most of all in the magnets Fe and FeSn, at 1.7 and 2.6 times the measured."}, "notes": ["BoltzTraP2 interpolated the bands from 946 irreducible k-points. The sums over the Fermi surface are at 300 K, without spin–orbit coupling. The plasma frequency is Drude's, unscreened. All electrons are taken to have one mean free path λ, which isn't calculated. Correlations that make electrons heavier are left out."], "values": {"plasma_frequency_eV": 2.25, "rms_fermi_velocity_1e5_m_per_s": 1.78, "resistivity_times_mean_free_path_1e-16_ohm_m2": 19.3, "lowest_plasma_frequency_eV": 2.07, "highest_plasma_frequency_eV": 2.56, "resistivity_times_mean_free_path_along_best_axis_1e-16_ohm_m2": 16.1, "resistivity_times_mean_free_path_along_worst_axis_1e-16_ohm_m2": 21.4}, "structure": {"origin_choice": 2, "cell": {"a": 7.541, "c": 4.006}, "sites": [["Sr", "2a", 0.25, 0.25, 0.25], ["Ru", "8g", 0.1061, 0.6415, 0.1398], ["B", "8g", 0.0413, 0.9173, 0.1409]], "relaxed_in": "r²SCAN", "starting_structure": "a calculated one from the Alexandria database"}, "ground_state": {"method": "r²SCAN", "program": "dft", "energy_above_hull_meV_per_atom": 32, "magnetic_order": "none"}, "notes_on_the_results": {"notes": ["The plasma frequency is 2.07 eV in the ab plane and 2.56 along c, with a root mean square of 2.25. On their own k-mesh, these sums have 0.77 states per eV and atom at the Fermi level.", "The resistivity times λ is 21.4 × 10⁻¹⁶ Ω m² in the ab plane and 16.1 along c, with a harmonic mean of 19.3."]}, "run_times": {"this_property": ["r²SCAN single point with band energies, 7 runs (18 atoms, 192 k-points): from 10 s (bands at 50 k-points) to 28 s (bands at 946 k-points) on 16 vCPUs (AMD EPYC), summing to 2.3 min.", "BoltzTraP2, band interpolation and Boltzmann transport, 4 runs (18 atoms, 9 bands): from 3 s (50 irreducible k-points) to 5 s (946 irreducible k-points) on 4 vCPUs (AMD EPYC), summing to 14 s.", "Together these used 37 vCPU-minutes."]}}